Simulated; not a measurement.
{"material": "amorphous N₃₈H₃₂Si₃₀ at 2.522 g/cm³", "nominal_atomic_percent": {"H": 32.0, "N": 38.0, "Si": 30.0}, "how_its_cells_were_made": "Learned potentials (NEPs) cooled 6 melts of about 130 atoms (starting temperature 4000 K) at 8.8 to 35 K/ps, at the stated density. Of several coolings of each, the amorphous one of lowest energy was annealed by the learned potential PET-MAD. The amorphous ones were 1 from NEP89 and 5 from the NEP fitted to PBEsol. VASP, in r²SCAN+rVV10 without spin, then relaxed each glass's atoms at 0 K. Springs hindered gas molecules from forming while it was hot. The density is an input. So fast a quench leaves far more dangling bonds than a real film has, and the composition may really crystallise or unmix.", "cells": 6, "density": {"method": "It's an input.", "g_per_cm3": 2.52}, "pressure": {"method": "The static pressure at that density, in r²SCAN+rVV10 by our DFT code.", "known_error": "It was within 1.5 GPa of VASP's in 19 films. It depends on the quench, and isn't a prediction of a deposited film's stress.", "gpa": 3.6}, "thermal_conductivity": {"method": "Calculated by the harmonic theory of Allen and Feldman, in r²SCAN+rVV10 without spin, by our plane-wave PAW DFT code. That relaxed each cell's atoms again at its volume, to 0.003 eV/Å, and found its force constants by perturbation theory, at 500 eV and the k-point (¼, ¼, ¼). They were interpolated to 4×4×4 wavevectors, with the long-ranged forces of the Born charges. A mode's diffusivity sums its couplings to the others by the heat flux, and we gave that sum's delta function a Gaussian's standard deviation of 1.8 meV, which is four spacings of the lower half of the modes. The modes have Bose–Einstein statistics, and the structure is frozen at every temperature. Anharmonicity, the long free paths of sound waves, any electrons' heat and a film's interfaces are left out.", "known_error": "It failed its check, and can read far too low. For 17 films of silicon nitride, silicon and carbon at room temperature, it gave a median 0.7 of the measured value, and 0.4 to 1.0 for eight in ten. It told them apart no better than one constant does. Hydrogenated silicon came out at a third of the measured value, and a bulk diamond-like carbon at under a tenth. Three carbon films read 0.8 to 1.5 at room temperature, and 0.4 to 0.9 at 100 K.", "numerical_tests": "In tests on ten networks' cells, more k-points moved the value at 300 K by 1% or less, and the Born charges' forces by up to 3%. Twice the atoms raised silicon's by 11%. VASP's force constants, with our own sum, agreed within about 1% in one cell.", "cautions": ["Some of these results are doubtful; see the notes after them."], "at_300_k_w_per_m_k": 1.0, "its_standard_error_over_the_cells": 0.006, "by_cell_at_300_k_w_per_m_k": {"1": 1.01, "2": 0.978, "3": 1.0, "4": 1.0, "5": 1.02, "6": 1.02}, "thermal_diffusivity_at_300_k_mm2_per_s": 0.48, "by_temperature_w_per_m_k": {"100 K": 0.401, "150 K": 0.618, "200 K": 0.782, "250 K": 0.907, "300 K": 1.0, "400 K": 1.14, "500 K": 1.22, "600 K": 1.28}, "notes_on_the_results": {"cautions": ["In cells 1, 3 and 4, halving or doubling the Gaussian changes the value at 100 K by 11%."]}}, "minimum_thermal_conductivity": {"method": "Cahill and Pohl's formula, for comparison, with the speeds of sound from Voigt's averages of VASP's r²SCAN+rVV10 elastic constants. For those a learned potential proposed how the ions follow a strain.", "known_error": "For 17 films, the value at 300 K was a median 0.75 of the measured one, and 0.55 to 1.5 for eight in ten. It told them apart no better than one constant does.", "longitudinal_and_transverse_speeds_km_per_s": [8.4, 4.75], "at_300_k_w_per_m_k": 1.6, "at_high_temperature_w_per_m_k": 2.3}, "thermodynamics": {"method": "Our harmonic sums over the same r²SCAN+rVV10 modes of our DFT code, at constant volume.", "known_error": "They weren't checked against measurements. They leave out anharmonicity, expansion, the glass transition and the configurational entropy.", "heat_capacity_j_per_g_k": {"100 K": 0.211, "150 K": 0.382, "200 K": 0.546, "250 K": 0.696, "300 K": 0.829, "400 K": 1.04, "500 K": 1.19, "600 K": 1.29}, "vibrational_entropy_at_300_k_j_per_k_and_mole_of_atoms": 8.91, "zero_point_energy_mev_per_atom": 161.0}, "vibrations": {"method": "Our sums over the same harmonic r²SCAN+rVV10 modes and Allen–Feldman diffusivities of our DFT code, with the cells pooled. A participation ratio is 1 where all atoms share a mode's energy equally.", "known_error": "They weren't checked against measurements. In four cells of various glasses, VASP's wavenumbers agreed within about 5 cm⁻¹ (root mean square). So small a cell describes the lowest band poorly, and overstates a localised mode's participation ratio.", "columns": ["per cent of the modes", "their mean diffusivity in mm²/s", "per cent of the conductivity at 300 K", "their mean participation ratio at Γ", "per cent of the infrared intensity at Γ, by the Born charges of every cell"], "by_wavenumber_per_cm": {"0 to 200": [8.1, 0.905, 31.6, 0.32, 0.6], "200 to 400": [19.8, 0.564, 41.9, 0.38, 3.9], "400 to 600": [15.1, 0.36, 15.7, 0.33, 9.6], "600 to 800": [14.1, 0.196, 5.3, 0.26, 19.9], "800 to 1000": [19.7, 0.197, 4.4, 0.24, 41.7], "1000 to 1200": [9.8, 0.142, 1.0, 0.12, 9.8], "1200 to 1400": [2.4, 0.04, 0.0, 0.03, 2.4], "1400 to 1600": [0.3, 0.001, 0.0, 0.02, 0.2], "1800 to 2000": [0.1, 0.007, 0.0, 0.01, 0.5], "2000 to 2200": [0.4, 0.003, 0.0, 0.01, 0.7], "2200 to 2400": [4.4, 0.005, 0.0, 0.01, 3.5], "2400 to 2600": [0.8, 0.004, 0.0, 0.01, 1.0], "3000 to 3200": [0.2, 0.002, 0.0, 0.01, 0.6], "3200 to 3400": [1.3, 0.002, 0.0, 0.01, 2.6], "3400 to 3600": [3.4, 0.001, 0.0, 0.01, 2.9]}}, "dielectric_response": {"method": "Perturbation theory in r²SCAN+rVV10 by our DFT code, on a shifted 2×2×2 mesh, with the ions' part from the harmonic modes at Γ. One soft mode can dominate that part in a cell, so these are medians over every cell.", "known_error": "These weren't checked against measurements, and defect levels in a quenched cell's gap can inflate them. In 16 cells the electronic constant was a median 7% above that of a method in VASP, and the static one 11%.", "electronic_dielectric_constant": 3.92, "static_dielectric_constant": 7.68, "mean_born_charges_e": {"H": -0.06, "N": -2.29, "Si": 2.98}}, "run_times": ["r²SCAN+rVV10 relaxation, perturbation theory with a field and Allen–Feldman sums in our DFT code, 6 runs (129 to 131 atoms): 797 to 1,006 s each on 16 vCPUs (AMD EPYC, Intel Xeon)."]}